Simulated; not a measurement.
{"formula": "SrY2O4", "space_group": "Cmcm", "property": "large polarons", "method": {"name": "r²SCAN, by Fröhlich's model and Feynman's solution of it, from the band masses, the Born charges and the vibrations at Γ", "program": "dft", "known_error": "In our tests on six simple semiconductors and halides, the electrons' coupling lay within 20% of the value that follows from measurements in five (listed by Devreese, arXiv:cond-mat/0004497) and was half of it in CuCl (whose measured phonon we took from memory), and holes, edges of d or f bands and compounds of Pb, Bi or Po weren't tested."}, "notes": ["Masses are in electron masses, at the polar phonons' energy from each band edge, and α is the Fröhlich coupling. The model leaves out short-range forces, which can trap a carrier whatever its α.", "Here k is in the reciprocal vectors of the cell that is given.", "The remaining notes are on the crystal's structure and ground state.", "The gap in r²SCAN is typically 20 to 30% too narrow, by our tests."], "values": {"electron_frohlich_coupling": 2.7, "electron_polaron_binding_meV": 177, "electron_polaron_mass_m_e": 1.3, "hole_frohlich_coupling": 6.14, "hole_polaron_binding_meV": null, "hole_polaron_mass_m_e": null, "mean_longitudinal_polar_phonon_meV": 64}, "structure": {"cell": {"a": 3.363, "b": 11.15, "c": 11.096}, "sites": [["Sr", "4c", 0, 0.1128, 0.25], ["Y", "8f", 0, 0.3669, 0.0727], ["O", "4a", 0, 0, 0], ["O", "4c", 0, 0.4545, 0.25], ["O", "8f", 0, 0.2645, 0.6087]], "relaxed_in": "r²SCAN", "starting_structure": "a calculated one from the Alexandria database"}, "ground_state": {"method": "r²SCAN", "program": "dft", "energy_above_hull_meV_per_atom": 32, "magnetic_order": "none"}, "notes_on_the_results": {"notes": ["ε∞ is 3.82 and ε₀ is 18.0, and 1/ε∞ − 1/ε₀, as a mean over directions, is 0.206. The longitudinal polar modes that screen most lie at about 70 meV.", "Electrons, at the zone-boundary point k = (0, 1, 0): the conductivity mass is 0.73, and α uses ⟨√m⟩² = 0.76. Summed over the polar modes, α is 2.70, and with a mean phonon of 63 meV the length √(ħ/2mω) is 8.9 Å. The polaron is bound by 177 meV, and its mass is 1.3.", "Holes, at Γ: the conductivity mass is 2.8, and α uses ⟨√m⟩² = 4.3. Summed over the polar modes, α is 6.14, and with a mean phonon of 66 meV the length √(ħ/2mω) is 3.7 Å. The polaron is bound by 456 meV, and its mass is 79. With the band's anisotropy, the coupling adds to the polaron's mass, to first order, as α = 11.15 would in a round band. By direction and band, the masses run from about 0.55 to 27 or more, so one mass stands for them only roughly. The polaron's binding and mass count as no value, since so strongly coupled a carrier may well trap itself and hop, which a large polaron's model doesn't describe. Many carriers would lie further from the edge than the band was followed, so the conductivity mass and the polaron's mass are rough. At the zone-boundary point k = (0, 1, 0) the valence bands are within 0.05 eV of this edge, which a parabola with that conductivity mass wouldn't be, so the holes' values are rough.", "Each band within 0.12 eV of an edge is calculated out to 0.4 Å⁻¹ from it, and interpolated smoothly between the calculated directions. The conductivity mass is from the carriers' mean squared speed in those bands, by Boltzmann's weights. Their kT is set to two fifths of the phonons' energy, so that a parabolic band's current would be carried at that energy.", "For the coupling and the range of masses, a band is taken as a parabola in each direction, which understates α and the polaron's mass where it flattens further out. Where it doesn't reach the phonons' energy, the parabola is fitted where it comes nearest to that, and is rough. In the coupling, a split-off band counts by its Boltzmann factor at 300 K, or is left out if it's over 0.04 eV away and flat in some direction. A polaron's mass is the conductivity mass times the factor that Feynman's whole solution gives for the ellipsoid that best fits its band.", "The remaining notes are on the crystal's structure and ground state.", "The crystal lies 32 meV per atom above another structure of this formula, a measured one (COD 2002282) in space group Pnma."]}, "run_times": {"this_property": ["r²SCAN DFPT Γ-point phonons, permittivity and Born charges with their ground state (14 atoms, 48 k-points, further k-points of its own for the field's response): 28 s on 16 vCPUs (AMD EPYC).", "r²SCAN single point with band energies, 3 runs (14 atoms, 48 k-points): from 8 s (bands at 12 k-points) to 15 s (bands at 56 k-points) on 4 vCPUs (AMD EPYC), summing to 37 s.", "Together these used 9.9 vCPU-minutes."]}}